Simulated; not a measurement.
{"formula": "NaMoO(P2O7)", "space_group": "P2_12_12_1", "property": "refractive index and optical absorption", "method": {"name": "r²SCAN+U by independent particles, moved to HSE06's gap, without excitons, local fields, phonons or spin–orbit coupling", "program": "dft", "known_error": "We have no test on magnets, and in our tests on 54 other crystals with direct gaps over 1.2 eV, it missed the refractive index measured below the gap by 3% on average."}, "notes": ["In a magnet one shift for all transitions is crude, and those within an ion's own shell, which colour many such crystals, are missing.", "The onsets share the error of HSE06's gap. In our one test on a magnet of a 4d or 5d metal HSE06's gap was about 2 eV wider than the measured one, and in 44 magnetic insulators of 3d metals it missed by 0.7 eV on average.", "The remaining notes are on the crystal's structure and ground state.", "The gap in r²SCAN+U may be too narrow, but a U on Mo or W can also open a gap in a crystal that is really a metal.", "r²SCAN+U can choose the wrong magnetic order, or give one to a crystal that really has none.", "A U can give moments to a compound with one d electron that really has none, as it does the metal SrVO₃, and VO₂, whose ions really pair."], "caution": "Some of these results are doubtful; see the notes after them.", "values": {"refractive_index_at_long_wavelengths": 1.77, "electronic_permittivity": 3.13, "refractive_index_at_589_nm": 1.81, "refractive_index_at_589_nm_by_polarisation": {"along a": 1.77, "along b": 1.87, "along c": 1.78}, "birefringence_at_long_wavelengths": 0.099, "birefringence_at_589_nm": 0.106, "abbe_number": 27, "onset_of_direct_absorption_at_1_per_μm_eV": 3.45, "onset_above_band_gap_eV": 0.12, "onset_of_direct_absorption_at_10_per_μm_eV": 4.74, "direct_absorption_at_589_nm_per_μm": 0, "efficiency_of_an_ideal_solar_cell_0.5_μm_thick_by_direct_absorption_percent": 0.7}, "structure": {"cell": {"a": 5.195, "b": 10.506, "c": 11.381}, "sites": [["Na", "4a", 0.2111, 0.1852, 0.3795], ["Mo", "4a", 0.2726, 0.4148, 0.1419], ["P", "4a", 0.2599, 0.1366, 0.681], ["P", "4a", 0.2956, 0.0904, 0.0412], ["O", "4a", -0.0976, 0.5469, 0.5493], ["O", "4a", 0.0137, 0.6659, 0.7742], ["O", "4a", -0.0612, 0.9574, 0.5034], ["O", "4a", 0.0435, 0.8407, 0.2786], ["O", "4a", 0.1756, 0.7969, 0.07], ["O", "4a", 0.2134, 0.7709, 0.5694], ["O", "4a", 0.2646, 0.9828, 0.6618], ["O", "4a", 0.2454, 0.5581, 0.2044]], "relaxed_in": "r²SCAN+U (U = 2.7 eV on Mo)", "starting_structure": "a calculated one from the Materials Project"}, "ground_state": {"method": "r²SCAN+U", "program": "dft", "energy_above_hull_meV_per_atom": 4, "magnetic_order": "antiferromagnetic"}, "notes_on_the_results": {"notes": ["Every transition is moved up by 0.54 eV, which makes the least direct gap 3.34 eV, as in HSE06. That is also its band gap, to within 0.02 eV.", "The transition across r²SCAN+U's least direct gap is forbidden or nearly so: its Kane energy 2|p|²/m is under 0.01 eV. The first transition at that point whose mean Kane energy is 1 eV or more lies 2.14 eV higher.", "Some polarisation reaches 1 per μm at 3.39 eV, but from 3.56 to 3.92 eV none does, and only at 4.53 eV do they all. By axis, it is first reached at 3.40 eV along a, 4.53 eV along b and 3.46 eV along c. In between, the strongest absorption falls back to 0.00 per μm, at 3.77 eV.", "Up to 10 eV, the mean ε₂, smoothed by 0.1 eV, has peaks of 0.31 at 4.1 eV, 2.4 at 5.5 eV and 2.3 at 6.9 eV.", "The order of its spins splits polarisations that the given structure makes alike, so the spread of the onsets is unsure, and the birefringence may owe something to that order.", "A weaker band lies below the main absorption, and the onset at 1 per μm may be either's.", "HSE06 can hold up moments and open a false gap in a compound of a 4d or 5d metal that is really a metal, as many ruthenates and molybdates are.", "The remaining notes are on the crystal's structure and ground state.", "The crystal's relaxation moved far from the starting structure."]}, "run_times": {"this_property": ["HSE06 single point with band energies (96 atoms, 6 k-points, bands at 3 k-points, spin-polarised): 3.5 min on 32 vCPUs (Intel Xeon).", "r²SCAN+U single point with independent-particle optics (96 atoms, 36 k-points, 635 bands, k·p interpolation between the k-points, spin-polarised): 11 min on 16 vCPUs (AMD EPYC).", "r²SCAN+U single point with independent-particle optics (96 atoms, 36 k-points, 1 k-point for the optics, 185 empty bands, spin-polarised): 17 min on 16 vCPUs (AMD EPYC).", "Together these used 9.1 vCPU-hours."]}}